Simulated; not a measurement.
{"property": "migration barrier, by several methods", "host": "MgO", "host_structure": "rock-salt", "defect": "interstitial P", "charge": -1, "unpaired_electrons": 0, "definition": "The highest point of the lowest path that was found on which the guest can travel without end in at least one direction, counted from the defect's lowest form (a form is a relaxed local minimum), at a fixed charge and spin. As for diffusion in equilibrium, the path needn't pass through that form, though a guest that starts there has to get out of it first. The guest may take a host atom's site while that atom stays beside it (within 3.3 Å for the lowest form, unless the path has a lower one, and about 4.7 Å on the way, or 0.3 Å more in the larger cell). It leaves out the energy to form the defect, and any trapping at others. That path is r²SCAN's, for travel in all three dimensions. A rough first look in r²SCAN tried the charges +5, +3, +1 and −1. This one was taken as the lowest of those over part of the gap. It needn't be the stable one at a given Fermi level.", "in_every_method": "The structures are r²SCAN's, in fixed supercells on the host's r²SCAN lattice, and the other methods' values are at those. A method shares the doubts of those that it builds on. There is no zero-point, thermal or spin–orbit term, and the two functionals have no added dispersion term. The values are for supercells with no spin polarisation, and a state with opposite moments on two parts of the defect can be lower. A charged cell has a uniform background, and no correction, which would nearly cancel in a barrier.", "check_against_measurements": "The only measured barriers of interstitials in oxides were of H, Li and He in TiO₂, SnO₂ and In₂O₃. The methods agreed far better with each other than with those. The search can miss a lower form or path, which no later method would mend, and a measured barrier can include trapping or be along a harder direction.", "methods": [{"method": "r²SCAN", "program": "dft", "how": "Plane-wave PAW DFT, on the host's r²SCAN lattice, with the supercell fixed and all atoms free. Forms were relaxed from many starts and joined by climbing-image elastic bands, in r²SCAN at 420 eV, in 128 sites with one mean-value k-point. The search then went on from its low forms and hops in 250 sites with the Γ point. In all it took 98 relaxations and 68 bands in r²SCAN. r²SCAN's barrier is from single points on the deciding structures, at 520 eV with one mean-value k-point. Those runs were made earlier, and aren't among the times below.", "known_error": "It missed 5 measured barriers in oxides by 0.42 eV on average (at worst 1.16 too low).", "barrier_eV": 1.27}, {"method": "HSE06", "program": "dft", "how": "r²SCAN's value, plus the change from r²SCAN to HSE06 in self-consistent single points, in 128 sites at 520 eV with one mean-value k-point.", "known_error": "It missed 5 measured barriers in oxides by 0.44 eV on average (at worst 1.17 too low).", "barrier_eV": 1.22}, {"method": "RPA+ on r²SCAN's orbitals", "program": "dft", "how": "r²SCAN's value, plus the change from r²SCAN to exact exchange with random-phase correlation and a local short-range correction, evaluated once on r²SCAN's orbitals. That is for the whole cell of 128 sites at 500 eV, without the cores' correlation, at the one k-point (½, ½, 0).", "known_error": "It missed 5 measured barriers in oxides by 0.47 eV on average (at worst 1.16 too low). Another k-point moved its change by up to 0.24 eV in a test with a small gap, and by 0.03 or less in four others.", "barrier_eV": 1.26, "each_run_with_its_scf": ["36.8 minutes on 32 vCPUs, with 30 GiB", "39.4 minutes on 32 vCPUs, with 30 GiB"]}, {"method": "RPA+ on HSE06's orbitals", "program": "dft", "how": "HSE06's value, plus the change from HSE06 to exact exchange with random-phase correlation and a local short-range correction, evaluated once on HSE06's orbitals. That is for the whole cell of 128 sites at 500 eV, without the cores' correlation, at the one k-point (½, ½, 0).", "known_error": "It missed 5 measured barriers in oxides by 0.47 eV on average (at worst 1.16 too low). Other k-points moved its change by up to 0.05 eV in five hops in Si and Ge.", "barrier_eV": 1.26, "each_run_with_its_scf": ["39.2 minutes on 60 vCPUs, with 44 GiB", "53.3 minutes on 60 vCPUs, with 44 GiB"]}, {"method": "CCSD(T) embedded in RPA+", "program": "dft", "how": "The value in RPA+ on HSE06's orbitals, plus the change when coupled cluster with singles, doubles and perturbative triples replaces it for 78 electrons on and around 1 P, 2 O and 7 Mg, in the same cell and at the same k-point. It keeps about 8 to 11 virtual natural orbitals for each occupied one, with an MP2 correction for more. The rest of the crystal stays in RPA+.", "known_error": "It missed 5 measured barriers in oxides by 0.46 eV on average (at worst 1.13 too low). A larger region or more virtual orbitals moved it by up to 0.03 eV in five simple closed-shell hops.", "barrier_eV": 1.27, "each_run_with_its_scf_and_rpa": ["151.6 minutes on 60 vCPUs, with 48 GiB", "143.2 minutes on 60 vCPUs, with 47 GiB"]}], "warnings_in_those_runs": {"correlation_precision": "With these settings, the correlated method runs partly below double precision."}, "structures": {"about": "r²SCAN's places in the smaller cell, in Å, of the atoms near the change, at the minimum and then at the saddle, where like atoms are paired by nearness. The saddle needn't lie beside the minimum, so the arrows needn't show a single hop, and an atom's periodic image may be nearer to the guest than the place that is shown. A star marks CCSD(T)'s region.", "unit_cell_ang": [[4.204, 0.0, 0.0], [0.0, 4.204, 0.0], [0.0, 0.0, 4.204]], "supercell_ang": [[0.0, 8.409, 8.409], [8.409, 0.0, 8.409], [8.409, 8.409, 0.0]], "atoms": ["P* 0.00 0.00 0.00 → 0.09 -0.91 -0.91", "O* 0.94 0.95 0.95 → 0.14 0.46 0.46", "Mg* 0.08 2.42 0.09 → 0.14 2.33 0.15", "Mg* 0.08 0.08 2.42 → 0.14 0.15 2.33", "Mg* 2.42 0.09 0.09 → 2.17 0.12 0.12", "O* 0.13 -2.03 -2.03 → 0.14 -2.28 -2.28", "Mg* 2.15 2.15 2.16 → 2.22 2.24 2.24", "Mg* -2.21 0.18 0.18 → -1.91 0.09 0.09", "Mg* 0.18 0.18 -2.21 → 0.40 0.58 -2.40", "Mg* 0.18 -2.21 0.19 → 0.40 -2.40 0.58", "O 0.02 2.43 2.43 → 0.14 2.30 2.30", "O 2.43 0.02 2.43 → 2.25 0.12 2.27", "O 2.43 2.43 0.02 → 2.25 2.27 0.12", "Mg -1.95 -1.95 -1.94 → -1.91 -1.91 -1.91", "Mg 2.22 -1.96 -1.96 → 2.17 -1.94 -1.94", "O -2.04 0.15 2.32 → -1.97 0.12 2.27", "O -2.04 2.32 0.15 → -1.97 2.27 0.12", "O -2.04 -2.04 0.14 → -2.17 -2.09 0.27", "O -2.04 0.14 -2.04 → -2.17 0.27 -2.09", "O 2.32 0.15 -2.04 → 2.40 0.31 -2.13", "O 2.32 -2.04 0.15 → 2.40 -2.13 0.31", "O 0.15 2.32 -2.04 → 0.15 2.39 -2.01", "O 0.15 -2.04 2.32 → 0.15 -2.01 2.39", "Mg -1.97 2.27 2.27 → -1.94 2.23 2.23"]}, "run_times": ["r²SCAN single point, in the DFT code, 2 runs (129 atoms): 11 to 16 s each on 16 vCPUs (AMD EPYC).", "HSE06 single point, in the DFT code, 2 runs (129 atoms): 79 to 91 s each on 16 vCPUs (AMD EPYC).", "RPA+ single point on r²SCAN's orbitals, in the DFT code, 2 runs (129 atoms): 2,206 to 2,367 s each on 32 vCPUs (AMD EPYC).", "RPA+ single point on HSE06's orbitals, in the DFT code, 2 runs (129 atoms): 2,353 to 3,197 s each on 60 vCPUs (AMD EPYC, Intel Xeon).", "CCSD(T) within RPA+ single point on HSE06's orbitals, in the DFT code, 2 runs (129 atoms): 8,591 to 9,100 s each on 60 vCPUs (Intel Xeon)."]}